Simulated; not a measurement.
{"series": "Ions by the loss of H from BH₃₋ₙClₙ, in the gas", "what_changes": "the number of H ligands that Cl replaces, n", "about": "These values are gathered from the members' own records, and the series may have further members that aren't given here. A pair of members is compared in the methods that have both. The methods disagree on it if two put it in opposite orders, each by more than any stated margin, and it's otherwise too close to tell if one is within that margin. Signs are counted likewise. A percentage is null where the mean size is within the margin. Agreement between methods doesn't show that they're right.", "quantities": [{"quantity": "the threshold at 0 K of dissociative attachment, with the electron on what is lost, in eV", "methods_and_checks": ["A threshold is the least energy that an electron has to bring for the parts at rest, with no barrier or resonance calculated, and a negative one means that the step gives out energy. Single points in PySCF, in a triple-zeta basis with diffuse functions (quadruple zeta for CCSD(T)), on ωB97X-D3(BJ) structures, with a shared spin–orbit shift and, unless the value is vertical, zero-point energy. A member may never have been made. Each ion has the lowest form that any start reached. Other isomers weren't searched for, and may lie lower. Thresholds of attachment aren't checked against measurements."], "members": [{"member": "e⁻ + BH3 → BH2 + H⁻", "ωB97M-V": 3.76, "PBE0-D3(BJ)": 3.73, "r²SCAN-D4": 3.6, "B2GP-PLYP-D3(BJ)": 3.9, "CCSD(T)": 3.75}, {"member": "e⁻ + BHCl2 → BCl2 + H⁻", "ωB97M-V": 3.75, "PBE0-D3(BJ)": 3.69, "r²SCAN-D4": 3.53, "B2GP-PLYP-D3(BJ)": 3.87, "CCSD(T)": 3.74}], "agreement": {"margin": 0.05, "all methods": {"on_each_member's_sign": {"agree": 2, "disagree": 0}, "on_each_pair's_order": {"agree": 0, "disagree": 0, "too_close_to_tell": 1}}, "PBE0-D3(BJ) against ωB97M-V": {"on_each_member's_sign": {"agree": 2, "disagree": 0}, "on_each_pair's_order": {"agree": 0, "disagree": 0, "too_close_to_tell": 1}, "mean_difference": -0.045, "mean_absolute_difference_as_percent_of_the_mean_size": 1.2, "mean_absolute_difference_in_changes_between_members_as_percent_of_their_mean_size": null}, "r²SCAN-D4 against ωB97M-V": {"on_each_member's_sign": {"agree": 2, "disagree": 0}, "on_each_pair's_order": {"agree": 0, "disagree": 0, "too_close_to_tell": 1}, "mean_difference": -0.19, "mean_absolute_difference_as_percent_of_the_mean_size": 5.1, "mean_absolute_difference_in_changes_between_members_as_percent_of_their_mean_size": null}, "B2GP-PLYP-D3(BJ) against ωB97M-V": {"on_each_member's_sign": {"agree": 2, "disagree": 0}, "on_each_pair's_order": {"agree": 0, "disagree": 0, "too_close_to_tell": 1}, "mean_difference": 0.13, "mean_absolute_difference_as_percent_of_the_mean_size": 3.5, "mean_absolute_difference_in_changes_between_members_as_percent_of_their_mean_size": null}, "CCSD(T) against ωB97M-V": {"on_each_member's_sign": {"agree": 2, "disagree": 0}, "on_each_pair's_order": {"agree": 0, "disagree": 0, "too_close_to_tell": 1}, "mean_difference": -0.01, "mean_absolute_difference_as_percent_of_the_mean_size": 0.3, "mean_absolute_difference_in_changes_between_members_as_percent_of_their_mean_size": null}}}, {"quantity": "the threshold at 0 K of dissociative ionisation, in eV", "methods_and_checks": ["A threshold is the least energy that an electron has to bring for the parts at rest, with no barrier or resonance calculated, and a negative one means that the step gives out energy. Single points in PySCF, in a triple-zeta basis with diffuse functions (quadruple zeta for CCSD(T)), on ωB97X-D3(BJ) structures, with a shared spin–orbit shift and, unless the value is vertical, zero-point energy. A member may never have been made. Each ion has the lowest form that any start reached. Other isomers weren't searched for, and may lie lower. The check that follows covers only the members that are marked as within it. On 16 measured thresholds of dissociative ionisation (of halomethanes, three hydrides and three carbonyls), ωB97M-V is off by a mean of 0.25 eV (2.1%), which passes the limit of 3% that was set beforehand, as do its trends."], "members": [{"member": "e⁻ + BH3 → BH2⁺ + H + 2 e⁻", "ωB97M-V": 12.68, "PBE0-D3(BJ)": 12.74, "r²SCAN-D4": 12.83, "B2GP-PLYP-D3(BJ)": 12.61, "CCSD(T)": 12.69}, {"member": "e⁻ + BHCl2 → BCl2⁺ + H + 2 e⁻", "ωB97M-V": 11.72, "PBE0-D3(BJ)": 11.71, "r²SCAN-D4": 11.69, "B2GP-PLYP-D3(BJ)": 11.68, "CCSD(T)": 11.8}], "agreement": {"margin": 0.05, "all methods": {"on_each_member's_sign": {"agree": 2, "disagree": 0}, "on_each_pair's_order": {"agree": 1, "disagree": 0}}, "PBE0-D3(BJ) against ωB97M-V": {"on_each_member's_sign": {"agree": 2, "disagree": 0}, "on_each_pair's_order": {"agree": 1, "disagree": 0}, "mean_difference": 0.025, "mean_absolute_difference_as_percent_of_the_mean_size": 0.3, "mean_absolute_difference_in_changes_between_members_as_percent_of_their_mean_size": 7.3}, "r²SCAN-D4 against ωB97M-V": {"on_each_member's_sign": {"agree": 2, "disagree": 0}, "on_each_pair's_order": {"agree": 1, "disagree": 0}, "mean_difference": 0.06, "mean_absolute_difference_as_percent_of_the_mean_size": 0.7, "mean_absolute_difference_in_changes_between_members_as_percent_of_their_mean_size": 18.8}, "B2GP-PLYP-D3(BJ) against ωB97M-V": {"on_each_member's_sign": {"agree": 2, "disagree": 0}, "on_each_pair's_order": {"agree": 1, "disagree": 0}, "mean_difference": -0.055, "mean_absolute_difference_as_percent_of_the_mean_size": 0.5, "mean_absolute_difference_in_changes_between_members_as_percent_of_their_mean_size": 3.1}, "CCSD(T) against ωB97M-V": {"on_each_member's_sign": {"agree": 2, "disagree": 0}, "on_each_pair's_order": {"agree": 1, "disagree": 0}, "mean_difference": 0.045, "mean_absolute_difference_as_percent_of_the_mean_size": 0.4, "mean_absolute_difference_in_changes_between_members_as_percent_of_their_mean_size": 7.3}}}, {"quantity": "the threshold at 0 K of dissociative attachment, with the electron on what remains, in eV", "methods_and_checks": ["A threshold is the least energy that an electron has to bring for the parts at rest, with no barrier or resonance calculated, and a negative one means that the step gives out energy. Single points in PySCF, in a triple-zeta basis with diffuse functions (quadruple zeta for CCSD(T)), on ωB97X-D3(BJ) structures, with a shared spin–orbit shift and, unless the value is vertical, zero-point energy. A member may never have been made. Each ion has the lowest form that any start reached. Other isomers weren't searched for, and may lie lower. Thresholds of attachment aren't checked against measurements."], "members": [{"member": "e⁻ + BH3 → BH2⁻ + H", "note": "The singlet of BH2⁻ lies too close to its triplet to be sure of its spin.", "ωB97M-V": 4.25, "PBE0-D3(BJ)": 3.91, "r²SCAN-D4": 3.8, "B2GP-PLYP-D3(BJ)": 4.26, "CCSD(T)": 4.22}, {"member": "e⁻ + BHCl2 → BCl2⁻ + H", "ωB97M-V": 3.08, "PBE0-D3(BJ)": 3.11, "r²SCAN-D4": 3.12, "B2GP-PLYP-D3(BJ)": 3.16, "CCSD(T)": 3.02}], "agreement": {"margin": 0.05, "all methods": {"on_each_member's_sign": {"agree": 2, "disagree": 0}, "on_each_pair's_order": {"agree": 1, "disagree": 0}}, "PBE0-D3(BJ) against ωB97M-V": {"on_each_member's_sign": {"agree": 2, "disagree": 0}, "on_each_pair's_order": {"agree": 1, "disagree": 0}, "mean_difference": -0.155, "mean_absolute_difference_as_percent_of_the_mean_size": 5.0, "mean_absolute_difference_in_changes_between_members_as_percent_of_their_mean_size": 31.6}, "r²SCAN-D4 against ωB97M-V": {"on_each_member's_sign": {"agree": 2, "disagree": 0}, "on_each_pair's_order": {"agree": 1, "disagree": 0}, "mean_difference": -0.205, "mean_absolute_difference_as_percent_of_the_mean_size": 6.7, "mean_absolute_difference_in_changes_between_members_as_percent_of_their_mean_size": 41.9}, "B2GP-PLYP-D3(BJ) against ωB97M-V": {"on_each_member's_sign": {"agree": 2, "disagree": 0}, "on_each_pair's_order": {"agree": 1, "disagree": 0}, "mean_difference": 0.045, "mean_absolute_difference_as_percent_of_the_mean_size": 1.2, "mean_absolute_difference_in_changes_between_members_as_percent_of_their_mean_size": 6.0}, "CCSD(T) against ωB97M-V": {"on_each_member's_sign": {"agree": 2, "disagree": 0}, "on_each_pair's_order": {"agree": 1, "disagree": 0}, "mean_difference": -0.045, "mean_absolute_difference_as_percent_of_the_mean_size": 1.2, "mean_absolute_difference_in_changes_between_members_as_percent_of_their_mean_size": 2.6}}}]}